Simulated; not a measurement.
{"property": "XPS core-level shifts at a defect", "host": "4H-SiC", "formula": "SiC", "space_group": "P6_3mc", "defect": "Al on a site of Si next to O on a site of C", "symbol": "Al_Si–O_C(-1)", "charge": -1, "series": ["Core-level shifts of Al in 4H-SiC", "Core-level shifts of O in 4H-SiC", "Core-level shifts of the host's atoms around a guest on a site of Si next to O on a site of C in 4H-SiC"], "method": "Every value is calculated by DFT, and not measured, in the plane-wave PAW program VASP 6.6.1. The cell has 160 sites, on a lattice from r²SCAN in our DFT code, with one mean-value k-point, a cutoff of 410 eV and the PAW files Al_GW, C, O and Si_GW. The start is the lowest state of this charge in an earlier search of many sites, shapes and spins, in r²SCAN and HSE06. Its relaxation is in the meta-GGA r²SCAN, as a closed shell. That state's bonds, charges and core levels are used to choose at most three atoms, within 5.5 Å of the defect. On that structure, r²SCAN, the screened hybrid HSE06 and the GGA PBEsol give each one's binding energy as the difference of two total energies (ΔSCF), without and with a whole core hole. Its electron leaves the cell, the valence electrons relax, and the atoms and the other core electrons are held. The hole has no spin, and there is no spin–orbit coupling. Such an energy holds a constant of the PAW file, so only its shift is given, from a reference in the same supercell. Our own code aligns each cell with the perfect one by its far atoms' core levels, and takes out the potential of a charged defect's images, as Kumagai and Oba's point charges (Phys. Rev. B 89, 195205) in the crystal's calculated static permittivity. Bader charges are from critic2, with the smooth valence density summed in the whole density's basins, so they can differ from all-electron ones. The warm-ups start from neutral atoms' density, which in a charged cell draws a harmless warning from VASP's mixer (BRMIX).", "definitions": "A positive shift is to a higher binding energy. It's that between two peaks of one sample, with one Fermi level, in the limit of few defects. A defect that moves the Fermi level also moves all the peaks together, which isn't counted. A charged defect's own potential is counted, with no screening by free carriers or by a nearby defect of the other sign. The initial-state part is from the Kohn–Sham core level in the ground state, and the screening part is the rest, which is negative where the electrons screen the hole better than at the reference. The final state is the one that an SCF with a closed shell reached, and there are no satellites, widths or intensities. Few atoms lie beside a dilute defect, so a shift doesn't show that its peak could be seen. A small v is a vacancy.", "lab_check": "This method missed its lab check, whose mark was a mean miss of 25%. On 36 shifts of a host's atom with one or two known bonds changed, r²SCAN's mean miss was 0.63 eV, or 56% of the measured shifts' mean size (59% in HSE06 and 52% in PBEsol). Of the 34 that were measured at 0.3 eV or more, it gave 33 the right sign and 1 almost no shift, but it gave the smaller shift of Si–H in silicon the wrong sign. All are lines of O, C, Si, Ge or As, so no metal's line was checked, and none was measured at a lone defect in a bulk crystal. They are of the same bond at a surface, at an interface or in a film, where its strain, screening and charge differ. Our shift was too large in 13 of the 14 where our defect was charged (mostly O–H), and too small in 15 of the 22 where it was neutral. On 6 shifts between two forms of a guest, mostly in heavily doped or implanted samples, r²SCAN's mean miss was 2.55 eV (89%), with every sign right. Most of that miss is from two shifts in SiO₂ between forms of opposite charge, which it made about 2.5 times too large.", "known_error": "In our tests in r²SCAN, a cell about twice as large moved 35 shifts at 16 charged defects by a mean 0.02 eV (1.5% of their mean size) and at most 0.08, and 12 shifts at 6 neutral ones by a mean 0.04 eV (6%) and at most 0.15, at a deep defect in silicon. A cutoff of 600 eV with harder PAW files for the light elements moved 20 shifts by a mean 0.01 eV (0.7%). Like atoms' core levels in the perfect cells differ by up to 0.04 eV, and mostly by under 0.01, so a shift of under 0.1 eV means little. Searching 61 defects again, with three times the random moves, found a lower state at 7 of their 183 stable charges (4%).", "notes": ["In our tests on a few gas molecules, the frozen core of this PAW file for Al put two Al 2p shifts a mean 0.15 eV (12%) off all-electron ΔSCF's in PySCF.", "In our tests on a few gas molecules, the frozen core of this PAW file for Si made Si 2p shifts about 10% larger than all-electron ΔSCF's in PySCF with bonds to F or Cl, and about 20% with bonds to O."], "lines": [{"line": "Al 2p", "atom": "Al1", "which": "the defect's own Al", "neighbours_in_r²SCAN": "1 O at 1.91 Å and 3 C at 1.97 to 2.02 Å", "Bader_charge_in_r²SCAN_e": 2.3, "against": "the line of Al_Si(-1) in the same crystal", "shift_eV": {"r²SCAN": 0.72, "HSE06": 0.74, "PBEsol": 0.7}, "agreement_between_methods": "The three methods agree on the sign. They span 0.04 eV, or 6% of their mean size.", "parts_in_r²SCAN_eV": {"initial_state": 0.8, "screening": -0.08}, "alignment_and_images_included_in_r²SCAN_eV": 0.01, "reference_sites_in_r²SCAN": [{"neighbours": "4 C at 1.97 to 1.98 Å", "Bader_charge_e": 2.29}]}, {"line": "O 1s", "atom": "O2", "which": "the defect's own O", "neighbours_in_r²SCAN": "2 Si at 1.71 to 1.75 Å and 1 Al at 1.91 Å", "Bader_charge_in_r²SCAN_e": -1.74, "against": "the line of O_C(+2) in the same crystal", "shift_eV": {"r²SCAN": -2.7, "HSE06": -2.72, "PBEsol": -2.52}, "agreement_between_methods": "The three methods agree on the sign. They span 0.20 eV, or 8% of their mean size.", "parts_in_r²SCAN_eV": {"initial_state": -3.29, "screening": 0.59}, "alignment_and_images_included_in_r²SCAN_eV": -1.01, "reference_sites_in_r²SCAN": [{"neighbours": "4 Si at 2.00 to 2.02 Å", "Bader_charge_e": -1.66}]}, {"line": "Si 2p", "atom": "Si4", "which": "the Si whose bonds the defect changes most, or one of several such, which is on or near a site of its own, 1.8 Å from the nearest part of the defect", "neighbours_in_r²SCAN": "1 O at 1.75 Å and 3 C at 1.86 to 1.89 Å", "Bader_charge_in_r²SCAN_e": 2.79, "against": "the line of Si on the same kind of site in the perfect crystal", "shift_eV": {"r²SCAN": 0.42, "HSE06": 0.45, "PBEsol": 0.36}, "shift_from_the_mean_line_of_all_its_sites_eV": {"r²SCAN": 0.41, "HSE06": 0.43, "PBEsol": 0.34}, "agreement_between_methods": "The three methods agree on the sign. They span 0.09 eV, or 22% of their mean size.", "parts_in_r²SCAN_eV": {"initial_state": 0.44, "screening": -0.02}, "alignment_and_images_included_in_r²SCAN_eV": -0.33, "reference_sites_in_r²SCAN": [{"is_this_atom's": true, "share": 0.5, "neighbours": "4 C at 1.88 to 1.89 Å", "Bader_charge_e": 2.74, "shift_from_the_mean_eV": -0.02}, {"share": 0.5, "neighbours": "4 C at 1.89 to 1.90 Å", "Bader_charge_e": 2.73, "shift_from_the_mean_eV": 0.02}]}], "structure_in_r²SCAN": {"shape": "One Al lies on a 4-fold site of Si, with 1 O at 1.91 Å and 3 C at 1.97 to 2.02 Å. One O lies 0.76 Å from a 4-fold site of C, with 2 Si at 1.71 to 1.75 Å and 1 Al at 1.91 Å. Those two atoms are 1.91 Å apart. The site of Si that holds Al is of kind 1 of 2, which has 4 C at 1.88 to 1.89 Å in the perfect crystal. The site of C that holds O is of kind 1 of 2, which has 4 Si at 1.88 to 1.90 Å in the perfect crystal.", "largest_force_eV_per_Å": 0.01, "triplet_above_the_closed_shell_at_this_structure_and_k_point_eV": 1.1, "nearest_and_most_shifted_atoms": {"columns": "atom, x, y and z (Å from the defect's middle), Bader charge (e), and initial-state shift (eV; Al 2p, C 1s, O 1s and Si 2p) from its own site in the perfect crystal, or for one of the defect's own atoms from its reference", "rows": ["Al1 0.327 0.750 0.496 +2.30 +0.80", "O2 -0.327 -0.750 -0.496 -1.74 -3.29", "Si3 0.191 -0.908 -2.117 +2.82 +0.28", "Si4 -1.336 -1.810 0.467 +2.79 +0.44", "C5 1.909 1.738 -0.149 -2.79 -0.93", "C6 0.302 0.816 2.478 -2.79 -0.93", "C7 -1.304 1.766 -0.121 -2.75 -1.09", "C8 -2.866 -0.927 -0.109 -2.73 -0.42", "C9 -1.297 -1.841 -2.693 -2.75 -0.33", "Si10 1.909 -1.761 0.632 +1.64 -1.45", "C11 0.285 0.867 -2.648 -2.75 -0.30", "Si12 -2.815 -0.929 -2.009 +2.72 -0.23", "C13 -1.231 -3.568 -0.128 -2.74 -0.07", "Si14 -1.263 1.750 -1.978 +2.73 -0.44", "Si15 3.389 0.844 0.514 +2.75 -0.57", "Si16 1.849 1.734 -1.999 +2.74 -0.43", "Si17 -1.251 3.495 0.514 +2.74 -0.56", "C18 3.464 -0.925 -0.091 -2.75 -0.54", "C19 1.903 -1.848 2.517 -2.79 -0.64"]}, "references": {"Al_Si(-1)": "One Al lies on a 4-fold site of Si, with 4 C at 1.97 to 1.98 Å. The site of Si that holds Al is of kind 2 of 2, which has 4 C at 1.89 to 1.90 Å in the perfect crystal.", "O_C(+2)": "One O lies on a 4-fold site of C, with 4 Si at 2.00 to 2.02 Å. The site of C that holds O is of kind 1 of 2, which has 4 Si at 1.88 to 1.90 Å in the perfect crystal."}, "primitive_cell_Å": ["3.0779 0.0000 0.0000", "-1.5390 2.6655 0.0000", "0.0000 0.0000 10.0772"], "supercell_matrix": [[0, 4, 0], [2, -1, -1], [-5, -2, 0]], "nearest_image_Å": 12.3}, "run_times": ["r²SCAN relaxation in VASP, with core levels and a triplet's single point, 3 runs (160 atoms): 237 to 726 s each on 16 vCPUs (Intel Xeon).", "r²SCAN relaxation of the perfect cell in VASP, with core levels and Bader charges (160 atoms): 369 s on 16 vCPUs (AMD EPYC).", "r²SCAN single point in VASP, and its Bader charges in critic2, 4 runs (160 atoms): 158 to 369 s each on 16 vCPUs (AMD EPYC).", "r²SCAN single points without a core hole and with each, in VASP, from a semilocal warm-up, 5 runs (160 atoms): 347 to 752 s each on 16 vCPUs (AMD EPYC, Intel Xeon).", "HSE06 single point without a core hole, in VASP, from a semilocal warm-up, 4 runs (160 atoms): 625 to 800 s each on 16 vCPUs (AMD EPYC).", "HSE06 single point with a core hole, in VASP, from a semilocal warm-up, 9 runs (160 atoms): 397 to 857 s each on 16 vCPUs (AMD EPYC, Intel Xeon).", "PBEsol single points without a core hole and with each, in VASP, from a semilocal warm-up, 5 runs (160 atoms): 113 to 354 s each on 16 vCPUs (AMD EPYC, Intel Xeon).", "PBEsol single point without a core hole, in VASP, from a semilocal warm-up (160 atoms): 72 s on 16 vCPUs (AMD EPYC)."]}